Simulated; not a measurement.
{"formula": "Ta2V3Mo4", "space_group": "C2/m", "property": "plasma frequency and Fermi velocity", "method": {"name": "r²SCAN", "program": "The DFT code and BoltzTraP2 26.3.1", "known_error": "In our tests on 28 metals, its plasma frequencies missed the measured ones by 13% in the median and were mostly too high, most of all in the magnets Fe and FeSn, at 1.7 and 2.6 times the measured."}, "notes": ["BoltzTraP2 interpolated the bands from 12232 irreducible k-points. The sums over the Fermi surface are at 300 K, without spin–orbit coupling. The plasma frequency is Drude's, unscreened. All electrons are taken to have one mean free path λ, which isn't calculated. Correlations that make electrons heavier are left out.", "These are the figures of the magnetic order that is given, and can change much with that order."], "caution": "Some of these results are doubtful; see the notes after them.", "structure": {"cell": {"a": 9.386, "b": 4.47, "c": 8.034, "beta": 125}, "sites": [["Ta", "4i", 0.3344, 0, 0.9958], ["V", "2a", 0, 0, 0], ["V", "4i", 0.3336, 0, 0.3372], ["Mo", "4i", 0.0037, 0, 0.3376], ["Mo", "4i", 0.3322, 0, 0.6603]], "relaxed_in": "r²SCAN", "starting_structure": "a calculated one from the Alexandria database"}, "values": {"plasma_frequency_eV": 5.19, "rms_fermi_velocity_1e5_m_per_s": 4.29, "resistivity_times_mean_free_path_1e-16_ohm_m2": 8.77, "lowest_plasma_frequency_eV": 4.9, "highest_plasma_frequency_eV": 5.42, "resistivity_times_mean_free_path_along_best_axis_1e-16_ohm_m2": 8.31, "resistivity_times_mean_free_path_along_worst_axis_1e-16_ohm_m2": 9.76}, "ground_state": {"method": "r²SCAN", "program": "dft", "energy_above_hull_meV_per_atom": 92, "magnetic_order": "antiferromagnetic", "kind_of_order_is_decided_in_this_method": false}, "notes_on_the_results": {"notes": ["The plasma frequency is 5.42 eV at 9° from the normal to the bc plane, 5.24 along b and 4.90 at 9° from c, with a root mean square of 5.19. On their own k-mesh, these sums have 0.86 states per eV and atom at the Fermi level.", "The resistivity times λ is 8.31 × 10⁻¹⁶ Ω m² at 10° from the normal to the bc plane, 8.39 along b and 9.76 at 10° from c, with a harmonic mean of 8.77.", "These figures aren't quite converged: between the two densest k-meshes that were used, the lowest, the middle and the highest plasma frequency differ by 0.15, 0.13 and 0.19 eV, and their root mean square by 3%.", "The remaining notes are on the crystal's structure and ground state.", "The magnetic order is undecided, since the lowest states are too close to rank with confidence. DFT often gives a metal weak moments that the real one lacks, so this one's may not be real."]}, "run_times": {"this_property": ["r²SCAN single point with band energies, 57 runs (18 atoms, 324 k-points, spin-polarised): from 44 s (bands at 82 k-points) to 2.7 min (bands at 382 k-points) on 16 vCPUs, summing to 97 min.", "BoltzTraP2, band interpolation and Boltzmann transport, 4 runs (18 atoms): from 9 s (26 bands, 82 irreducible k-points) to 23 s (30 bands, 1,527 irreducible k-points) on 4 vCPUs (Intel Xeon), summing to 57 s.", "BoltzTraP2, band interpolation and Boltzmann transport, 2 runs (18 atoms, 30 bands): 81 s (4,537 irreducible k-points) and 6.8 min (12,232 irreducible k-points) on 32 vCPUs.", "Together these used 30 vCPU-hours."]}}